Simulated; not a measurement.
{"material": "YSi", "structure_type": "CrB type", "space_group": "Cmcm (63)", "method": "Plane-wave PAW DFT, on a perfect, fully ordered crystal. r²SCAN, PBEsol and RPBE each relaxed it at 0 K within its space group, and searched its primitive cell for a lower electronic or magnetic state. Each keeps its own lattice. The main method is r²SCAN, whose lattice and moments any further method takes, with no such search. Spin–orbit coupling is left out unless it's named. The linearised Boltzmann equation was solved with harmonic phonons and their couplings from density-functional perturbation theory. It leaves out thermal expansion, anharmonicity, defects, and scattering by other electrons or by spins. A mean resistivity is that of the mean conductivity. A mean free path is the Fermi surface's ρλ over the resistivity, unless it's weighted by the current.", "lab_check": "This method missed its lab check. At room temperature the main method differed from the measured phonon-limited resistivities of 10 compounds by a factor of 1.6 on average (7 too low). Studies of one compound can differ by 70%. It differed from 16 less certain values, most of which include defects' resistance, by a factor of 1.9 on average (15 too low).", "conventional_cell_by_method": {"r²SCAN": {"a_A": 4.2848, "b_A": 10.5619, "c_A": 3.841}, "PBEsol": {"a_A": 4.2325, "b_A": 10.4592, "c_A": 3.8065}, "RPBE": {"a_A": 4.3102, "b_A": 10.6399, "c_A": 3.8672}}, "primitive_cell_in_r²SCAN": {"vectors_A": [[2.1424, -5.2809, 0.0], [2.1424, 5.2809, 0.0], [0.0, 0.0, 3.841]], "fractional_sites": [["Y", 0.1404, 0.8596, 0.75], ["Y", 0.8596, 0.1404, 0.25], ["Si", 0.4244, 0.5756, 0.75], ["Si", 0.5756, 0.4244, 0.25]]}, "by_method": {"r²SCAN": {"resistivity_uohm_cm": {"295 K": {"along a": 71.3, "along b": 37.0, "along c": 11.7, "mean": 23.8}, "373 K": {"along a": 93.8, "along b": 48.5, "along c": 15.3, "mean": 31.0}, "673 K": {"along a": 175.0, "along b": 91.1, "along c": 28.5, "mean": 57.9}}, "at_295_K": {"mean_free_path_nm": {"along a": 8.24, "along b": 9.01, "along c": 6.99}, "current_weighted_mean_free_path_nm": {"along a": 8.27, "along b": 9.28, "along c": 7.76}}, "on_the_0_K_Fermi_surface": {"electron_phonon_coupling": 0.267, "transport_coupling": {"along a": 0.288, "along b": 0.278, "along c": 0.336}, "log_mean_phonon_meV": 22.4, "squared_plasma_energy_eV2": {"along a": 4.18, "along b": 8.03, "along c": 30.8}}}, "PBEsol": {"resistivity_uohm_cm": {"295 K": {"along a": 65.8, "along b": 34.9, "along c": 11.2, "mean": 22.6}, "373 K": {"along a": 86.4, "along b": 45.7, "along c": 14.6, "mean": 29.5}, "673 K": {"along a": 163.0, "along b": 86.6, "along c": 27.5, "mean": 55.6}}, "at_295_K": {"mean_free_path_nm": {"along a": 8.2, "along b": 8.91, "along c": 7.09}, "current_weighted_mean_free_path_nm": {"along a": 8.34, "along b": 9.24, "along c": 7.82}}, "on_the_0_K_Fermi_surface": {"electron_phonon_coupling": 0.246, "transport_coupling": {"along a": 0.272, "along b": 0.258, "along c": 0.306}, "log_mean_phonon_meV": 22.3, "squared_plasma_energy_eV2": {"along a": 4.27, "along b": 7.88, "along c": 29.4}}}, "RPBE": {"resistivity_uohm_cm": {"295 K": {"along a": 73.5, "along b": 38.8, "along c": 12.1, "mean": 24.7}, "373 K": {"along a": 96.3, "along b": 50.7, "along c": 15.8, "mean": 32.1}, "673 K": {"along a": 180.0, "along b": 95.6, "along c": 29.5, "mean": 60.2}}, "at_295_K": {"mean_free_path_nm": {"along a": 7.74, "along b": 8.54, "along c": 6.79}, "current_weighted_mean_free_path_nm": {"along a": 7.83, "along b": 8.83, "along c": 7.42}}, "on_the_0_K_Fermi_surface": {"electron_phonon_coupling": 0.255, "transport_coupling": {"along a": 0.281, "along b": 0.266, "along c": 0.315}, "log_mean_phonon_meV": 21.6, "squared_plasma_energy_eV2": {"along a": 3.97, "along b": 7.36, "along c": 28.2}}}, "r²SCAN with spin–orbit coupling": {"resistivity_uohm_cm": {"295 K": {"along a": 71.4, "along b": 37.0, "along c": 11.7, "mean": 23.8}, "373 K": {"along a": 93.8, "along b": 48.6, "along c": 15.3, "mean": 31.1}, "673 K": {"along a": 176.0, "along b": 91.3, "along c": 28.5, "mean": 58.0}}, "at_295_K": {"mean_free_path_nm": {"along a": 8.23, "along b": 9.0, "along c": 6.98}, "current_weighted_mean_free_path_nm": {"along a": 8.25, "along b": 9.28, "along c": 7.75}}, "on_the_0_K_Fermi_surface": {"electron_phonon_coupling": 0.267, "transport_coupling": {"along a": 0.288, "along b": 0.278, "along c": 0.336}, "log_mean_phonon_meV": 22.4, "squared_plasma_energy_eV2": {"along a": 4.18, "along b": 8.02, "along c": 30.8}}}}, "mean_resistivity_at_295_K": {"range_across_methods_as_percent_of_their_mean": 8.8, "over_copper's_in_the_same_functional": {"r²SCAN": 14.3, "PBEsol": 13.9, "RPBE": 13.2, "r²SCAN with spin–orbit coupling": 14.3}}, "convergence_in_r²SCAN_at_295_K": {"meshes": {"electrons": [16, 16, 16], "phonons": [4, 4, 4], "scattering": [16, 16, 16]}, "compared_with": "only a scattering mesh of half the divisions", "largest_change_of_the_resistivity_along_an_axis_percent": -0.5}, "run_times": ["r²SCAN relaxation of the crystal, with a search for lower electronic states, in the DFT code (4 atoms): 88 s on 16 vCPUs (AMD EPYC).", "PBEsol relaxation of the crystal, with a search for lower electronic states, in the DFT code (4 atoms): 52 s on 32 vCPUs (AMD EPYC).", "RPBE relaxation of the crystal, with a search for lower electronic states, in the DFT code (4 atoms): 53 s on 32 vCPUs (AMD EPYC).", "r²SCAN phonons and phonon-limited resistivity, in the DFT code, 2 runs (4 atoms): 451 to 741 s each on 32 vCPUs (AMD EPYC).", "PBEsol phonons and phonon-limited resistivity, in the DFT code, 2 runs (4 atoms): 247 to 399 s each on 32 vCPUs (AMD EPYC).", "RPBE phonons and phonon-limited resistivity, in the DFT code, 2 runs (4 atoms): 336 to 506 s each on 32 vCPUs (AMD EPYC).", "r²SCAN with spin–orbit coupling phonons and phonon-limited resistivity, in the DFT code, 2 runs (4 atoms): 3,858 to 4,888 s each on 32 vCPUs (AMD EPYC)."]}